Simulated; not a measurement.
{"formula": "GeO2", "space_group": "P3_121", "property": "point defect", "of": {"defect": "interstitial Ge"}, "method": {"name": "r²SCAN supercell at one k-point, searched from several starting structures in PBEsol, relaxed in VASP, given its energies by single points in our DFT code, corrected for its size, and set against HSE06's band edges, with VASP's changes of energy in a larger supercell of 162 atoms", "program": "VASP 6.6.1 for the supercells' structures, with our DFT code for their energies, our DFT code for the band edges and the permittivity, and pydefect 0.10.1 for the correction", "known_error": "This sort of defect wasn't checked systematically, but donors' levels deeper than 0.1 eV were 0.4 eV from measured ones on average, and anion vacancies' 0.6 eV; formation energies were 0.5 eV off for Schottky and Frenkel pairs, nearly all in halides, and a like calculation of neutral oxygen vacancies was 0.8 eV off; those tests had no larger supercell. All those tests but the oxygen vacancies' had VASP's energies for the supercells, and not our DFT code's. The cells weren't relaxed again in our DFT code, which would usually change the energies only slightly. A capture's relaxation and emission peak are more sensitive to that."}, "notes": ["The remaining notes are on the crystal's structure and ground state.", "A real form can lie above another if it is made at high pressure or temperature. DFT can also misrank two forms, as r²SCAN puts rutile above anatase, and hcp Co above bcc.", "The gap in r²SCAN is typically 20 to 30% too narrow, by our tests."], "values": {"host_band_gap_eV": 5.46, "stable_charges": [4, 2, 0], "further_charges_may_be_stable": true, "transition_levels": [{"charges": "+4/+2", "above_valence_band_eV": 1.49, "below_conduction_band_eV": 3.97}, {"charges": "+2/0", "above_valence_band_eV": 3.83, "below_conduction_band_eV": 1.64}], "formation_energy_with_fermi_level_at_valence_band_top_eV": {"+4": -7.06, "+3": -5.5, "+2": -4.07, "0": 3.58}, "formation_energy_with_fermi_level_in_mid_gap_eV": 1.39, "growth_for_these_energies": {"favours_the_defect": "most", "chemical_potentials_from_elements_at_0_K_eV": {"Ge": 0.0}, "in_equilibrium_with": ["elemental Ge"]}, "opposite_growth": {"chemical_potentials_from_elements_at_0_K_eV": {"Ge": -3.08}, "in_equilibrium_with": ["O₂ gas at 1000 K and 1 bar"], "adds_to_formation_energy_eV": 3.08}, "capture_of_a_carrier": {"charge_before": 4, "captures": "electron", "zero_phonon_line_eV": 3.91, "relaxation_energy_eV": 1.1, "mean_phonon_energy_meV": 37, "huang_rhys_factor": 29.5, "classical_barrier_to_nonradiative_capture_eV": 1.8, "emission_peak_if_radiative_eV": 2.81, "emission_width_at_300_K_eV": 0.61}}, "structure": {"cell": {"a": 4.988, "c": 5.676}, "sites": [["Ge", "3a", 0.4511, 0, "1/3"], ["O", "6c", 0.093, 0.6969, 0.4233]], "relaxed_in": "r²SCAN", "starting_structure": "a measured one from the Crystallography Open Database"}, "ground_state": {"method": "r²SCAN", "program": "our DFT code", "energy_above_hull_meV_per_atom": 58, "magnetic_order": "none"}, "notes_on_the_results": {"notes": ["Charges from +4 to 0 were calculated, in a supercell of 72 atoms whose images lie 10.0 Å apart. There, at one mean-value k-point, away from Γ, VASP relaxed a range of defect structures with PBEsol, and then, with r²SCAN, the best at each charge that the defect held. A relaxation stops, often at its first step in the second functional, once it is predicted to gain under 4 meV more in the first or 8 meV in the second, and that gain is counted. One that runs out of steps may have up to 50 meV left. The size correction (after Kumagai and Oba) uses a static permittivity of 5.9 to 6.0 by axis.", "Aligned by the mean electrostatic potential, HSE06's valence-band top lies 0.86 eV below r²SCAN's, and its conduction-band bottom 0.37 eV above r²SCAN's, whose gap is 4.23 eV with the supercell's settings. Unless it is said below, a deep level stays put while those edges move, so its depth changes by that edge's shift.", "The formation energies and levels are from single points in our DFT code with r²SCAN, at the same k-point, on the structures that VASP relaxed: the perfect cell's and the defect's at charges of +4, +3, +2, +1 and 0. The elements' energies are our DFT code's too, as the chemical potentials are. The structures, the spins, the orbitals that decide which states count, the changes in the larger supercell and the relaxation that follows a capture are VASP's. So are r²SCAN's own gap and band edges above. The further structures were compared by VASP's energies too.", "With r²SCAN, VASP also relaxed the states that are stable or nearly so in a larger supercell, of 162 atoms whose images lie 14.3 Å apart, and corrected them likewise. That changed their energies by +0.06 eV at +4, +0.03 eV at +3, −0.04 eV at +2, −0.04 eV at +1 and −0.19 eV at 0. The results include those changes, while the structures, the relaxation that follows a capture and any other state's energy are the first cell's. Counting from the valence-band top, the first cell alone gave (+4/+2) at 1.54 eV; (+2/0) at 3.90 eV.", "The level (+4/+2) takes more than one electron at once, but there the charge +3 lies 0.06 eV higher, so near that a negative U isn't shown. The level (+2/0) takes more than one electron at once (negative U), and there the charge +1 lies 1.22 eV higher.", "At a charge of +2, it has 6 O at 2.24 to 2.50 Å. At a charge of +4, it has 5 O at 1.79 to 1.96 Å, and one Ge atom has moved 1.3 Å away from it. At a charge of 0, it has 1 O at 1.85 Å, and one O atom has moved 1.5 Å off its site.", "At a charge of +4 the defect can capture an electron from the conduction-band bottom, which frees 3.91 eV. The atoms then move, and give 1.10 eV to phonons, so the emission peaks at 2.81 eV. Of that relaxation, 0.37 eV is the correction for the cell's size, mostly for the ions' polarisation beyond it. The motion and its forces are only those within the cell. By the forces that set off that motion, the phonons' mean energy is 37 meV, and so the Huang–Rhys factor is 30. That makes the band 0.48 eV wide at half its height in the cold, and 0.61 eV at 300 K. The two states' parabolas cross 1.8 eV up, which is the classical barrier to capture without light. Any error in HSE06's gap passes into these energies. This capture is at the level (+4/+3), 1.55 eV above the valence-band top and 3.91 eV below the conduction-band bottom. That isn't among the levels above, since the state at a charge of +3 misses being stable by 0.06 eV where it comes nearest. In that state, with one unpaired electron and 41% of the atoms' spin on one Ge, it has 4 O at 1.82 to 2.18 Å, and one Ge atom has moved 1.4 Å away from it. Stiff modes rule the phonons' mean energy, so the Huang–Rhys factor is a lower bound. In our tests in GaN, this method's emission peaks were 0.15 to 0.9 eV too low.", "No run was made at a negative charge, since the search stops where PBEsol shows no level of the defect's own for more electrons, so such a state isn't ruled out. Its structures include those of a second search, for the crystal's doping limits, which chooses its own starting structures and charges. That search found the best at a charge of +3. Each of those new best structures, as PBEsol had it, was also relaxed at the charges beside its own, which gave a new or lower structure at a charge of +4. Such a structure was kept in place of the first search's only if r²SCAN put it over 0.05 eV lower, both with and without the size correction and the band edges' moves.", "With the Fermi level at the valence-band top, the formation energy is 0.97 eV at a charge of +1. By these runs that charge is never stable.", "O₂ is taken as no richer than at 1000 K and 1 bar, and all else is at 0 K. With the Fermi level less than 2.04 eV above the valence-band top its energy is below zero, so it would form until it had pushed the Fermi level back.", "The size correction reaches 5.2 eV in the first supercell, so the energy at a charge of +4, +3 and +2 is less sure. Each charge's spin was chosen in PBEsol, at a k-point that splits degenerate levels, so a higher one may be the true one. Only the nearest neighbours are listed, so longer bonds may be left out. HSE06 often makes so wide a gap too narrow, by a few tenths of an eV or, in the widest, by over 2 eV, so levels may lie further from one edge or both than is given, and one just inside the true gap may be missed. The edges' error also passes into the formation energies of charged states, and of those with a shallow or localised carrier.", "The remaining notes are on the crystal's structure and ground state.", "The crystal lies 58 meV per atom above another structure of this formula, one from the Materials Project in space group P4_2/mnm."]}, "run_times": {"this_property": ["Our DFT code, r²SCAN single point, 7 runs: from 4 s (9 atoms, 100 k-points) to 81 s (73 atoms, 1 k-point, spin-polarised, charged cell) on 4 vCPUs, summing to 4.7 min.", "Our DFT code, HSE06 single point with band energies (9 atoms, 4×4×4 k-mesh, bands at 3 k-points): 20 s on 16 vCPUs (AMD EPYC).", "Our DFT code, r²SCAN single point with band energies (9 atoms, 144 k-points, bands at 4 k-points): 5 s on 4 vCPUs (AMD EPYC).", "Our DFT code, r²SCAN DFPT Γ-point phonons, permittivity and Born charges with their ground state (9 atoms, 100 k-points, 100-point k-mesh for the density and further k-points of its own for the field's response): 9 s on 16 vCPUs (AMD EPYC).", "pydefect, finite-size charge corrections, 41 runs: 2 to 6 s each on 4 vCPUs, summing to 1.9 min.", "A calculation may also rest on runs that weren't added for it.", "Its runs, timed or not, include those on the perfect crystal, and any on an element, but not those behind its hull of competing phases."]}}